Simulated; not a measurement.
{"formula": "TlBa2SbS5", "space_group": "Cmc2_1", "property": "electric field gradients and quadrupole couplings", "method": {"name": "r²SCAN+rVV10", "program": "dft", "known_error": "In our tests on 74 crystals, 83 quadrupole couplings of various elements lay typically 10% from the measured ones, and within 25% four times in five, though small ones can be far off."}, "notes": ["The gradients are for atoms at rest. Vzz is the tensor's principal value of largest size. A coupling is the size of eQVzz/h, for the isotope's tabulated quadrupole moment Q (Stone, IAEA, INDC(NDS)-0833, 2021). A site's number counts its element's sites in the structure's order.", "Spin–orbit coupling is left out, which can move the gradients at and beside Tl and Sb. In our tests it moved some heavy elements' by next to nothing, and Bi's in Bi₂Se₃ by over half.", "We haven't compared a gradient at Tl with measurement, so the known error doesn't cover it."], "caution": "The crystal's structure or ground state is in some doubt; see the notes after the results.", "values": {"sites": {"Tl": {"Vzz_1e21_V_per_m2": 20.8, "asymmetry": 0.58}, "Ba1": {"Vzz_1e21_V_per_m2": 3.77, "asymmetry": 0.1, "isotope": "137Ba", "quadrupole_coupling_size_MHz": 21.5, "highest_NQR_line_MHz": 10.8}, "Ba2": {"Vzz_1e21_V_per_m2": -8.54, "asymmetry": 0.03, "isotope": "137Ba", "quadrupole_coupling_size_MHz": 48.7, "highest_NQR_line_MHz": 24.4}, "Sb": {"Vzz_1e21_V_per_m2": -17.8, "asymmetry": 0.01, "Vzz_axis": "along b (towards a neighbouring S)", "isotope": "121Sb", "quadrupole_coupling_size_MHz": 234, "highest_NQR_line_MHz": 70.2}, "S1": {"Vzz_1e21_V_per_m2": 14.3, "asymmetry": 0.04, "isotope": "33S", "quadrupole_coupling_size_MHz": 24.0, "highest_NQR_line_MHz": 12.0}, "S2": {"Vzz_1e21_V_per_m2": 12.0, "asymmetry": 0.2, "isotope": "33S", "quadrupole_coupling_size_MHz": 20.2, "highest_NQR_line_MHz": 10.2}, "S3": {"Vzz_1e21_V_per_m2": 4.33, "asymmetry": 0.12, "isotope": "33S", "quadrupole_coupling_size_MHz": 7.26, "highest_NQR_line_MHz": 3.64}, "S4": {"Vzz_1e21_V_per_m2": -9.48, "asymmetry": 0.65, "isotope": "33S", "quadrupole_coupling_size_MHz": 15.9, "highest_NQR_line_MHz": 8.5}, "S5": {"Vzz_1e21_V_per_m2": -12.8, "asymmetry": 0.77, "isotope": "33S", "quadrupole_coupling_size_MHz": 21.4, "highest_NQR_line_MHz": 11.7}}}, "structure": {"cell": {"a": 4.177, "b": 18.268, "c": 12.716}, "sites": [["Tl", "4a", 0, 0.0558, 0], ["Ba", "4a", 0, 0.3679, 0.1443], ["Ba", "4a", 0, 0.3851, 0.761], ["Sb", "4a", 0, 0.2814, 0.4318], ["S", "4a", 0, 0.0046, 0.6758], ["S", "4a", 0, 0.1475, 0.4503], ["S", "4a", 0, 0.1898, 0.0849], ["S", "4a", 0, 0.2155, 0.7941], ["S", "4a", 0, 0.4577, 0.3869]], "relaxed_in": "r²SCAN+rVV10", "starting_structure": "a calculated one from the Alexandria database"}, "ground_state": {"method": "r²SCAN+rVV10", "program": "dft", "energy_above_hull_meV_per_atom": 17, "magnetic_order": "none"}, "notes_on_the_results": {"notes": ["Among the atoms of Sb, Vzz lies along 2 different directions.", "By Löwdin's projections, Sb's p orbital along the axis of Vzz holds 0.80 electrons, and the two across it 0.74 each on average. These counts move charge from anions to cations, so they compare only between sites with like neighbours, and to about 0.03 electron. In our tests an imbalance of under 0.2 electron followed the gradient poorly.", "The remaining notes are on the crystal's structure and ground state.", "In r²SCAN+rVV10, a gap as narrow as this crystal's is often half the real one, or less."]}, "run_times": {"this_property": ["r²SCAN+rVV10 single point with electric field gradients (18 atoms, 80 k-points): 19 s on 16 vCPUs (Intel Xeon).", "r²SCAN+rVV10 single point (18 atoms, 80 k-points): 34 s on 16 vCPUs (Intel Xeon).", "Together these used 14 vCPU-minutes."]}}